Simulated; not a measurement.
{"formula": "C9H21ClF3N3Si", "space_group": "R3c", "property": "effective masses", "method": {"name": "r²SCAN+rVV10 without spin–orbit coupling or phonons, as the bare bands' conductivity masses, averaged over each edge's carriers at 300 K", "program": "The DFT code and BoltzTraP2 26.3.1"}, "notes": ["A carrier's mass is the harmonic mean over directions.", "The distance to the next band is the least at one k-point, among the states within 0.1 eV of the edge.", "A density-of-states mass gives the effective density of states at 300 K, and can lie under the conductivity mass where a band isn't parabolic.", "Values are capped at 50 mₑ. A heavier mass is only rough, and the interpolation's noise can make it far too light.", "The remaining notes are on the crystal's structure and ground state.", "In a crystal of molecules, the gap in r²SCAN+rVV10 was typically 35 to 45% narrower than by G₀W₀ in our tests."], "caution": "Some of these results are doubtful; see the notes after them.", "structure": {"cell": {"a": 8.667, "c": 28.663}, "sites": [["N", "18b", 0.0736, 0.2056, 0], ["H", "18b", 0.0133, 0.3854, 0.8261], ["H", "18b", 0.0223, 0.4136, 0.3771], ["H", "18b", -0.0024, 0.3817, 0.2151], ["H", "18b", 0.044, 0.3584, 0.2979], ["H", "18b", 0.148, 0.0206, 0.0695], ["H", "18b", 0.1895, 0.3935, 0.9454], ["H", "18b", 0.1659, 0.4804, 0.9998], ["Si", "6a", 0, 0, 0.457], ["C", "18b", 0.094, 0.4203, 0.1868], ["C", "18b", 0.1031, 0.3693, 0.9753], ["C", "18b", 0.1734, 0.4418, 0.7039], ["Cl", "6a", 0, 0, 0.1519], ["F", "18b", 0.1818, 0.0573, 0.4266]], "relaxed_in": "r²SCAN+rVV10", "starting_structure": "a measured one from the Crystallography Open Database"}, "values": {"electron_mass_mₑ": 2.1, "electron_masses_by_direction_mₑ": {"in the ab plane": 1.9, "along c": 2.8}, "electron_density_of_states_mass_mₑ": 2.0, "effective_density_of_conduction_states_at_300_K_per_cm3": 7.3e+19, "conduction_bottom_at": "Γ", "distance_to_the_next_conduction_band_eV": 0.04, "hole_mass_mₑ": "over 50", "hole_masses_by_direction_mₑ": {"in the ab plane": "over 50", "along c": "over 50"}, "hole_density_of_states_mass_mₑ": 31, "effective_density_of_valence_states_at_300_K_per_cm3": 4.3e+21, "valence_top_at": "Γ", "distance_to_the_next_valence_band_eV": 0.0}, "ground_state": {"method": "r²SCAN+rVV10", "program": "dft", "energy_above_hull_meV_per_atom": 133, "magnetic_order": "none"}, "notes_on_the_results": {"notes": ["Holes, whose edge lies at Γ: 180 mₑ in the ab plane and 110 along c, with a harmonic mean of 150. Their density-of-states mass, with all bands and valleys, is 30.8 mₑ. Two bands meet at the edge, to within 5 meV."], "on_the_method": {"known_error": "We have no test on crystals of molecules or on bands as narrow as its holes', whose masses depend strongly on the functional, and whose real carriers often hop as small polarons."}}, "run_times": {"this_property": ["r²SCAN+rVV10 single point with band energies, 5 runs (76 atoms, 16 k-points): from 21 s (bands at 3 k-points) to 4.8 min (bands at 320 k-points) on 16 vCPUs, summing to 8.7 min.", "BoltzTraP2, band interpolation and Boltzmann transport (76 atoms, 9 bands, 68 irreducible k-points): 4 s on 4 vCPUs (Intel Xeon).", "Together these used 2.3 vCPU-hours."]}}